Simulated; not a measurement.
{"formula": "KLaO2", "space_group": "R-3m", "property": "band gap", "method": {"name": "HSE06, without phonons or spin–orbit coupling, but for the values that name the coupling", "program": "dft"}, "notes": ["Coordinates of k are in the reciprocal axes of the conventional cell."], "values": {"band_gap_eV": 5.23, "gap_type": "direct", "valence_top_at": "zone-boundary point k = (0, 0.5, 1)", "conduction_bottom_at": "zone-boundary point k = (0, 0.5, 1)", "least_direct_gap_eV": 5.23, "band_gap_with_spin_orbit_eV": 5.15}, "structure": {"cell": {"a": 3.717, "c": 18.651}, "sites": [["K", "3a", 0, 0, 0], ["La", "3b", 0, 0, 0.5], ["O", "6c", 0, 0, 0.2311]], "relaxed_in": "r²SCAN", "starting_structure": "a measured one from the Crystallography Open Database"}, "ground_state": {"method": "r²SCAN", "program": "dft", "energy_above_hull_meV_per_atom": 0, "band_gap_eV": 4.24, "magnetic_order": "none"}, "notes_on_the_results": {"notes": ["The gap with spin–orbit coupling is HSE06's, less the 0.08 eV that the coupling takes from the gap in r²SCAN on this structure."], "on_the_method": {"known_error": "In our tests on crystals other than halides to which it gave 4 to 6 eV, HSE06 missed 14 measured band gaps by 0.4 eV on average, nearly always too narrow, and 28 edges of absorption by as much, either way."}}, "run_times": {"this_property": ["HSE06 single point with band energies (4 atoms, 64 k-points, bands at 3 k-points): 7 s on 16 vCPUs (AMD EPYC).", "r²SCAN+SOC single point with band energies (4 atoms, 108 k-points, with a search for the band edges over many further k-points): 6 s on 4 vCPUs (AMD EPYC).", "Together these used 2.3 vCPU-minutes.", "Of these, the runs added for a study of the band edges with spin–orbit coupling (methods run: r²SCAN+SOC) used 24 vCPU-seconds.", "A calculation may also rest on runs that weren't added for it."]}}